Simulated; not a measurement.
{"formula": "La3SnO", "space_group": "Cmmm", "property": "plasma frequency and Fermi velocity", "method": {"name": "r²SCAN+rVV10", "program": "The DFT code and BoltzTraP2 26.3.1", "known_error": "In our tests on 28 metals, its plasma frequencies missed the measured ones by 13% in the median and were mostly too high, most of all in the magnets Fe and FeSn, at 1.7 and 2.6 times the measured."}, "notes": ["BoltzTraP2 interpolated the bands from 946 irreducible k-points. The sums over the Fermi surface are at 300 K, without spin–orbit coupling. The plasma frequency is Drude's, unscreened. All electrons are taken to have one mean free path λ, which isn't calculated. Correlations that make electrons heavier are left out."], "structure": {"cell": {"a": 6.972, "b": 15.233, "c": 4.901}, "sites": [["La", "4e", 0.25, 0.25, 0], ["La", "4g", 0.2475, 0, 0], ["La", "4j", 0, 0.363, 0.5], ["Sn", "4j", 0, 0.1324, 0.5], ["O", "4i", 0, 0.3771, 0]], "relaxed_in": "r²SCAN+rVV10", "starting_structure": "a calculated one from the Alexandria database"}, "values": {"plasma_frequency_eV": 2.87, "rms_fermi_velocity_1e5_m_per_s": 3.4, "resistivity_times_mean_free_path_1e-16_ohm_m2": 22.0, "lowest_plasma_frequency_eV": 2.43, "highest_plasma_frequency_eV": 3.23, "resistivity_times_mean_free_path_along_best_axis_1e-16_ohm_m2": 17.8, "resistivity_times_mean_free_path_along_worst_axis_1e-16_ohm_m2": 29.0}, "ground_state": {"method": "r²SCAN+rVV10", "program": "dft", "energy_above_hull_meV_per_atom": 58, "magnetic_order": "none"}, "notes_on_the_results": {"notes": ["The plasma frequency is 3.23 eV along c, 2.90 along a and 2.43 along b, with a root mean square of 2.87. On their own k-mesh, these sums have 0.71 states per eV and atom at the Fermi level.", "The resistivity times λ is 17.8 × 10⁻¹⁶ Ω m² along c, 21.9 along a and 29.0 along b, with a harmonic mean of 22.0.", "The remaining notes are on the crystal's structure and ground state.", "The crystal lies 58 meV per atom above another structure of this formula, one from Alexandria in space group Pm-3m."]}, "run_times": {"this_property": ["r²SCAN+rVV10 single point with band energies, 7 runs (10 atoms, 200 k-points): from 14 s (bands at 56 k-points) to 44 s (bands at 946 k-points) on 16 vCPUs (AMD EPYC), summing to 3.3 min.", "BoltzTraP2, band interpolation and Boltzmann transport, 4 runs (10 atoms, 8 bands): from 2 s (56 irreducible k-points) to 6 s (946 irreducible k-points) on 4 vCPUs (AMD EPYC), summing to 13 s.", "Together these used 54 vCPU-minutes."]}}